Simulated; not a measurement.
{"formula": "KAgMnBr6", "space_group": "P312", "property": "orbital make-up of the electronic states", "method": {"name": "r²SCAN+U+rVV10 (U = 1.7 eV on Mn), with Löwdin's projections of the states", "program": "our DFT code", "known_error": "In our tests on eleven compounds of Cr to Ni, VASP's U, which acts on other orbitals than our DFT code's, gave the d states 1 to 9 points more of the valence edge, in one made the lowest empty state another band's, and moved the d states' centre up by up to 0.4 eV and the anion's p down by up to 0.6 in the five where those were compared, while another choice of orbitals often changes a share by 10 to 60% of itself."}, "notes": ["Our DFT code projects the states on free atoms' orbitals, made orthogonal by Löwdin's method, and our own script averages over energy, so counts and shares are approximate.", "A shell's centre is the mean energy of the middle 80% of its filled states, over all its element's atoms, and its marks are the means around their 10% and 90% points. Its count includes its share of the bonds, so a formally empty shell has one too.", "Energies are from the valence-band top, and states are counted down to −12 eV, or −17 for K 3p and Br 4p. A shell may have gaps between its marks, so its centre is a mean and needn't be a level. Weight in a distant band can pull a mark far out, and the centre too.", "The U lowers the filled states of the shell that it acts on and raises the empty ones, so these figures depend on its size.", "The shares of the highest filled and the lowest empty state are means over any states that are degenerate with them. Those within 0.3 eV can differ, since a flatter band nearby can outweigh that state.", "The rest of the states lies in shells that aren't named, such as most elements' outer s, or in no orbital, as between the atoms. Most metals' empty p shells aren't projected on, so their neighbours' counts and shares take in part of that weight.", "These states are calculated without spin–orbit coupling, which would split Br 4p.", "The remaining notes are on the crystal's structure and ground state.", "r²SCAN+U+rVV10 can choose the wrong magnetic order, or give one to a crystal that really has none."], "caution": "The crystal's structure or ground state is in some doubt; see the notes after the results.", "structure": {"cell": {"a": 6.861, "c": 6.97}, "sites": [["K", "1a", 0, 0, 0], ["Ag", "1d", "1/3", "2/3", 0.5], ["Mn", "1f", "2/3", "1/3", 0.5], ["Br", "6l", 0.3773, 0.0035, 0.7221]], "relaxed_in": "r²SCAN+U+rVV10 (U = 1.7 eV on Mn)", "starting_structure": "a calculated one from the Alexandria database"}, "values": {"filled_shells": {"K 3p": {"electrons_per_atom": 6.0, "centre_eV": -12.29, "lower_mark_eV": -12.3, "upper_mark_eV": -12.3}, "Ag 4d": {"electrons_per_atom": 9.5, "centre_eV": -3.87, "lower_mark_eV": -4.7, "upper_mark_eV": -1.8}, "Mn 3d": {"electrons_per_atom": 5.2, "centre_eV": -3.26, "lower_mark_eV": -4.1, "upper_mark_eV": -1.0}, "Br 4p": {"electrons_per_atom": 5.5, "centre_eV": -1.85, "lower_mark_eV": -3.9, "upper_mark_eV": -0.5}}, "shares_within_0.3_eV_of_the_valence_band_top_percent": {"Br 4p": 78, "Mn 3d": 12, "Ag 4d": 9, "the rest": 1}, "shares_within_0.3_eV_of_the_conduction_band_bottom_percent": {"Br 4p": 75, "Ag 4d": 20, "Mn 3d": 3, "the rest": 2}, "shares_of_the_highest_filled_state_percent": {"Br 4p": 78, "Mn 3d": 17, "Ag 4d": 4, "the rest": 1}, "shares_of_the_lowest_empty_state_percent": {"Br 4p": 75, "Ag 4d": 23, "the rest": 2}}, "ground_state": {"method": "r²SCAN+U+rVV10", "program": "our DFT code", "energy_above_hull_meV_per_atom": 94, "magnetic_order": "antiferromagnetic"}, "notes_on_the_results": {"notes": ["The highest energy at which K 3p holds most of the states is −12.25 eV, and the next band begins 7.40 eV above that.", "The remaining notes are on the crystal's structure and ground state.", "The electrons with a U may settle in several states, and this is the lowest that a search found in this cell.", "The crystal has moments on Ag, which has no U, and in our tests on such compounds so narrow a gap in r²SCAN+U+rVV10 was typically a seventh of HSE06's."]}, "run_times": {"this_property": ["Our DFT code, r²SCAN+U+rVV10 single point with density of states (18 atoms, 75 k-points, 400-point k-mesh for the density of states, spin-polarised): 1.8 min on 16 vCPUs (Intel Xeon)."]}}